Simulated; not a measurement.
{"formula": "CdS", "space_group": "P6_3mc", "property": "point defect", "of": {"defect": "F on S's site", "site": ["S", "2a", 0, 0, 0.1252]}, "method": {"name": "r²SCAN+rVV10 supercell at one k-point, searched from several starting structures in PBEsol, corrected for its size, and set against HSE06's band edges", "program": "VASP 6.6.1, with our DFT code for the band edges and the permittivity, and pydefect 0.10.1 for the correction"}, "notes": ["Charges from +1 to −1 were calculated, in a supercell of 84 atoms whose images lie 11.0 Å apart. There, at one mean-value k-point, away from Γ, VASP relaxed 15 defect structures with PBEsol, and then, with r²SCAN+rVV10, the best at each charge that the defect held. A relaxation stops, often at its first step in the second functional, once it is predicted to gain under 4 meV more in the first or 8 meV in the second, and that gain is counted. One that runs out of steps may have up to 50 meV left. The size correction (after Kumagai and Oba) uses a static permittivity of 8.8 to 8.9 by axis. Of three sites it is on the one that is lowest at a charge of +1, by 0.03 and 0.03 eV in PBEsol. Its other charges were started only there, and on another site its levels may differ.", "Only the nearest neighbours are listed, so longer bonds may be left out.", "The remaining notes are on the crystal's structure and ground state.", "A crystal with this formula and space group has been made, but this one began from another, predicted structure, and needn't have the same arrangement of atoms.", "The gap in r²SCAN+rVV10 is typically 20 to 30% too narrow, by our tests."], "caution": "Some of these results are doubtful; see the notes after them.", "structure": {"cell": {"a": 4.139, "c": 20.245}, "sites": [["Cd", "2a", 0, 0, 0], ["Cd", "2b", "1/3", "2/3", 0.1665], ["Cd", "2b", "1/3", "2/3", 0.8332], ["S", "2a", 0, 0, 0.1252], ["S", "2b", "1/3", "2/3", 0.2917], ["S", "2b", "1/3", "2/3", 0.9584]], "relaxed_in": "r²SCAN+rVV10", "starting_structure": "a calculated one from the Alexandria database"}, "values": {"host_band_gap_eV": 2.17, "stable_charges": [1, -1], "further_charges_may_be_stable": true, "transition_levels": [{"charges": "+1/-1", "above_valence_band_eV": 2.01, "below_conduction_band_eV": 0.16}], "formation_energy_with_fermi_level_at_valence_band_top_eV": {"+1": -0.59, "-1": 3.43}, "formation_energy_with_fermi_level_in_mid_gap_eV": 0.5, "growth_for_these_energies": {"favours_the_defect": "most", "chemical_potentials_from_elements_at_0_K_eV": {"F": -3.79, "S": -1.57}, "in_equilibrium_with": ["elemental Cd", "solid CdF₂ from the Materials Project"]}}, "ground_state": {"method": "r²SCAN+rVV10", "program": "our DFT code", "energy_above_hull_meV_per_atom": 0, "magnetic_order": "none"}, "notes_on_the_results": {"notes": ["Aligned by the mean electrostatic potential, HSE06's valence-band top lies 0.37 eV below r²SCAN+rVV10's, and its conduction-band bottom 0.26 eV above r²SCAN+rVV10's, whose gap is 1.54 eV with the supercell's settings. Unless it is said below, a deep level stays put while those edges move, so its depth changes by that edge's shift.", "The level (+1/−1) is where those two charges cross, but the charge 0 may be stable between them, since the search for a trapped electron found only one that has at most a quarter of its orbital on any one atom, and whose depth this method can't give. The charge of −1 may not be stable at all, since the state at a charge of 0 may lie lower.", "At a charge of +1, it has 3 Cd at 2.35 Å, where S had 4 Cd at 2.53 Å (of which 1 Cd is now 3.28 Å away), and lies 0.4 Å off the site. At a charge of −1, it has 3 Cd at 2.21 to 2.46 Å, where S had 4 Cd at 2.53 Å (of which 1 Cd is now 3.27 Å away), and lies 1.4 Å off the site, and 2 Cd atoms have moved 0.7 Å towards the defect's site.", "These further numbers aren't settled. A state at a charge of 0 isn't counted, since a carrier might trap itself more deeply. If it is counted, then by r²SCAN+rVV10's own states, at +1, 0 and −1, (+1/0) lies 0.00 eV inside the conduction band. At a charge of 0 the search for a trapped electron found one that is bound by 0.07 eV, but only 23% of it lies on its leading atom. The distortion that traps the electron costs 0.53 eV, so that its light would peak at 1.57 eV.", "F₂ is taken as no richer than at 1000 K and 1 bar, and all else is at 0 K. With the Fermi level less than 0.59 eV above the valence-band top its energy is below zero, so it would form until it had pushed the Fermi level back."], "on_the_method": {"known_error": "Twenty donors' levels were 0.15 eV from measured ones on average, but the seven deeper than 0.1 eV were 0.4 off and the worst 1.4; formation energies were 0.5 eV off for Schottky and Frenkel pairs, nearly all in halides, and a like calculation of neutral oxygen vacancies was 0.8 eV off."}}, "run_times": {"this_property": ["Our DFT code, r²SCAN single point, 2 runs (12 atoms): 14 s (72 k-points) and 17 s (162 k-points) on 4 vCPUs (Intel Xeon).", "Our DFT code, r²SCAN single point with band energies, 2 runs (12 atoms, 72 k-points): 14 s (bands at 3 k-points) and 25 s (bands at 32 k-points) on 4 vCPUs (Intel Xeon).", "Our DFT code, HSE06 single point (12 atoms, 72 k-points): 48 s on 16 vCPUs (AMD EPYC).", "Our DFT code, r²SCAN single point with band energies (12 atoms, 98 k-points, bands at 4 k-points): 17 s on 4 vCPUs (AMD EPYC).", "Our DFT code, r²SCAN DFPT Γ-point phonons, permittivity and Born charges with their ground state (12 atoms, 98 k-points, 200-point k-mesh for the density and further k-points of its own for the field's response): 59 s on 16 vCPUs (AMD EPYC).", "pydefect, finite-size charge corrections, 20 runs: 2 to 6 s each on 4 vCPUs (AMD EPYC), summing to 55 s.", "Its runs, timed or not, include those on the perfect crystal, and any on an element, but not those behind its hull of competing phases."]}}